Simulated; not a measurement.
{"step": "Ir(MeCp)(chd)* → Ir(MeCp)* + chd*", "covered_by": "(MeCp)*, 2 in the cell, or 1.2 a nm²", "abbreviations": {"MeCp": "methylcyclopentadienyl, C6H7", "chd": "1,3-cyclohexadiene, C6H8"}, "face": "Ir(111)", "about": "Part of a network of reactions for the thermal atomic layer deposition of Ir on itself. The slab was cut from the crystal at rev-vdW-DF2's lattice (a = 3.859 Å), and is 11.1 Å thick, with its lowest 67% of atoms held. In rev-vdW-DF2's tests of this slab with Cl, CO and an adatom, a finer k-mesh than the energies' moved an energy of adsorption by up to 0.02 eV (1.0%), a wider cell (where the site was the same) by 0.05 eV (2.3%), and more held layers by 0.06 eV (2.9%), where the percentages are of those energies' mean size.", "method": "Plane-wave PAW DFT in our DFT code. rev-vdW-DF2 made the structures and vibrations, from starts that learned potentials proposed, and r²SCAN+rVV10, optB88-vdW and RPBE are single points on those structures. optB88-vdW is close kin to rev-vdW-DF2, so their agreement shows little. RPBE has no dispersion, so it binds large fragments too weakly, to the slab and to each other. A star marks what is adsorbed. Energies are electronic, with no zero-point energy unless they say so. PET-MAD ran with D3 dispersion. The slab is Ir150, with its lowest 100 atoms held, in a cell of 1.61 nm² by 30 Å, with a dipole correction. Its k-mesh is 2×2 shifted for structures and 3×3 shifted for energies, which are extrapolated from a Gaussian smearing of 0.2 eV. Each energy had a search for lower electronic states. rev-vdW-DF2's also tested for a magnet, and the other methods have spin only where it found one. In a bond or a structure the slab's atoms are marked (s) and the layer's (l), and z is from the slab's highest atom under the layer alone. Atoms count as bonded within 1.22 times the sum of their covalent radii plus 0.1 Å, and hollows of different stacking aren't told apart. Wavenumbers are with the slab held still, so by the reduced mass the stretch of a bond to one of its atoms is too low, by up to about half where that atom is much the lighter. The layer is held still too, so the stretch of a heavy atom's bond to one of its light atoms can be several times too low. The layer's copies are spectators, and whatever the equation names is added to them. Every structure has that same count, which stay whole on the slab but are arranged anew, and its energy is taken against the layer alone, as its own search arranged it, which needn't be the lowest way. What is added can squeeze the spectators into the rest of a small cell, which can cost more than on a wide face at this coverage. Only a metal atom that is added, bare or in a complex, may bond to spectators, and not if one of its ligands is their like. Any other bond to one counts as another species, and so as another step. Whether such a layer would form, or last at a process's temperature, isn't tested here. Each reactant and product is at its lowest found, in a cell of its own with the whole layer. But Ir(MeCp)(chd)* was sought by landing the free molecule, so a lower form may lie behind a barrier. A path may pass through such a form, and the values still count from the given one.", "the_layer_alone_in_rev-vdW-DF2": {"copies_by_their_bonds": {"C to 1 Ir (×5)": 2}}, "search": "The learned potential PET-MAD began 64 scans, tried tops in 64 further arrangements of the spectators, and refined the lowest. DFT tried 2 of its lowest paths, and a lower one may exist. Moves between sites, of the spectators too, are taken to be faster than the step.", "known_errors": ["Against 15 barriers of small molecules on Ru, Rh, Ir and NiAl, derived from measurements (three are those of functionals that match molecular beams, one of them RPBE), the mean absolute error was 0.41 eV (46% of the mean size) in rev-vdW-DF2, 0.50 (55%) in r²SCAN+rVV10, 0.35 (39%) in optB88-vdW and 0.16 (18%) in RPBE. On average rev-vdW-DF2 put the 7 from the gas 0.56 eV (77%) too low, the 5 splittings on the surface 0.29 eV (31%) too low and the 3 recombinations 0.28 eV (22%) too high. In rev-vdW-DF2, 29 differences between them of over 0.2 eV (0.87 on average) were 58% off, and 86% had the right sign. So rev-vdW-DF2 missed our pass mark (0.2 eV and 25%, with differences under 50% off and 85% right in sign). RPBE met it. Trends between faces are barely tested. No measured case had a halogen, a precursor or a large ligand, or was on Mo or a silicide.", "In all 26 whole reactions that were checked against tabulated enthalpies (of metal halides, carbonyls and RuO₄), all four methods put the way from the gaseous precursor to the film too far uphill, by a mean 1.6 to 1.9 eV a molecule (47% to 57% of the mean size). Their spread doesn't show this error, and how it's shared among the steps is unknown.", "That check is of clean faces. Among spectators only two values were checked, water's binding among O on Ru and CO's barrier to burning among O on Rh (with 0.44 of a layer, against the measured 0.5), and the mean absolute error was 0.18 eV (20% of the mean size) in rev-vdW-DF2, 0.33 (37%) in r²SCAN+rVV10, 0.18 (21%) in optB88-vdW and 0.27 (30%) in RPBE. These are too few for a pass.", "A lower arrangement may exist. A fragment that is no step's reactant has seldom had such a start.", "Of 161 random states and tops on covered faces, a search twice as long from another seed found one lower by over 0.1 eV for 29 (18%), by 1.12 eV at most, and only a higher one for 25. It found one for 1 of the 2 that had none.", "In 14 random cases with no spin in the narrower cells, VASP's r²SCAN+rVV10 gave the saddles' heights over their two ends within 0.008 eV of this program's on average (1.0% of their mean size), and 0.04 eV at worst."], "outcome": "On the lowest proposed path DFT couldn't converge this step's saddle, so the barrier is only an estimate, which may be too high or too low. The top is no stationary point: DFT relaxed it with its reacting coordinates held where PET-MAD's path was highest, and with springs on any other bond within the adsorbate that was about to part. Its distances from the slab were held too, as a first relaxation slid away from that point or was otherwise unsound. ", "in_rev-vdW-DF2": {"apart": {"Ir(MeCp)(chd)*": "no bond to the slab"}, "at_the_top": {"bonds_to_the_slab_Å": {"C15–Ir(s)": [2.11]}, "own_bonds_Å": {"Ir1–C6": 2.31, "C2–C6": 1.49, "Ir1–C7": 2.24, "C6–C7": 1.43, "Ir1–C9": 2.22, "C7–C9": 1.44, "Ir1–C11": 2.23, "C9–C11": 1.43, "Ir1–C13": 2.22, "C6–C13": 1.43, "C11–C13": 1.44, "Ir1–C15": 2.09, "Ir1–H16": 1.86, "C15–H16": 1.27, "Ir1–C17": 2.23, "C15–C17": 1.46, "C17–C19": 1.38, "C19–C21": 1.5, "C21–C24": 1.54, "Ir1–C27": 2.08, "C15–C27": 1.46, "C24–C27": 1.51}, "bader_charge_e": 0.28, "bader_charges_e": {"Ir1": 0.52, "C2": 0.03, "C6": -0.06, "C7": -0.1, "C9": -0.09, "C11": -0.11, "C13": -0.11, "C15": -0.23, "C17": -0.08, "C19": -0.06, "C21": 0.06, "C24": 0.04, "C27": -0.1}, "work_function_eV": {"the_layer_alone": 4.43, "with_it": 3.42}, "wavenumbers_cm-1": "129i 26 32 48 58 67 92 98 134 166 173 187 214 268 299 306 346 350 425 448 516 561 574 585 608 619 680 739 787 795 812 834 835 847 867 877 883 914 924 931 961 962 1002 1004 1008 1021 1035 1041 1083 1135 1157 1210 1212 1217 1220 1270 1309 1325 1345 1354 1359 1367 1379 1407 1421 1426 1433 1470 1524 1609 2847 2863 2893 2897 2945 2954 2970 2997 3008 3022 3067 3124 3147 3159", "to_the_nearest_spectators_Å": ["H22–H(l) 2.18", "H8–H(l) 2.24"]}}, "notes": ["Ir(MeCp)(chd)* is bound differently on the clean face (C to 1 Ir), so the two faces' values are of unlike states.", "The clean face's top is no saddle.", "The two faces' tops are bound in unlike ways, so their difference includes a change of path.", "In RPBE the reactant lies above the free molecule at this structure, so barriers and rates from that state mean little there."], "doubts": ["The barrier to getting through the layer from the gas has no estimate here, and may be what limits this step."], "run_times": ["a search for a fragment's layers with the learned potential PET-MAD (241 atoms): 2,875 s on 16 vCPUs (AMD EPYC).", "anneals by molecular dynamics, and relaxations with a learned potential, and not DFT (176 atoms): 143 s on one shared H100.", "relaxations with a learned potential, and not DFT (176 atoms): 1 s on one shared H100.", "rev-vdW-DF2 relaxation of a slab in our DFT code, 4 runs (176 atoms): 231 to 482 s each on 16 vCPUs (AMD EPYC).", "a run of our DFT code that needed more memory (176 atoms): 239 s on 16 vCPUs (AMD EPYC).", "rev-vdW-DF2 single point on a slab in our DFT code, with a search for lower electronic states, 2 runs (176 to 204 atoms): 678 to 1,709 s each on 32 vCPUs (AMD EPYC).", "a search for a fragment's poses with the learned potential PET-MAD (178 atoms): 1,003 s on 16 vCPUs (AMD EPYC).", "a search for a step's saddles with the learned potential PET-MAD, 2 runs (178 to 204 atoms): 8,020 to 11,451 s each on 16 vCPUs (AMD EPYC).", "a search for a fragment's poses among spectators with the learned potential PET-MAD (204 atoms): 877 s on 16 vCPUs (AMD EPYC).", "rev-vdW-DF2 search for a saddle and its ends in our DFT code, with the learned potential PET-MAD choosing the steps (204 atoms): 24,478 s on 16 vCPUs (AMD EPYC).", "r²SCAN+rVV10 single point on a slab in our DFT code, with a search for lower electronic states (176 atoms): 624 s on 16 vCPUs (AMD EPYC).", "optB88-vdW single point on a slab in our DFT code, with a search for lower electronic states (176 atoms): 229 s on 16 vCPUs (AMD EPYC).", "RPBE single point on a slab in our DFT code, with a search for lower electronic states (176 atoms): 184 s on 16 vCPUs (AMD EPYC).", "rev-vdW-DF2 single point on a slab in our DFT code, with a search for lower electronic states (176 atoms): 116 s on 16 vCPUs (AMD EPYC).", "rev-vdW-DF2 relaxation of a held top in our DFT code, with the learned potential PET-MAD choosing the steps (204 atoms): 463 s on 16 vCPUs (AMD EPYC).", "r²SCAN+rVV10 single point on a slab in our DFT code, with a search for lower electronic states (204 atoms): 422 s on 32 vCPUs (AMD EPYC).", "optB88-vdW single point on a slab in our DFT code, with a search for lower electronic states (204 atoms): 613 s on 32 vCPUs (Intel Xeon).", "RPBE single point on a slab in our DFT code, with a search for lower electronic states (204 atoms): 95 s on 32 vCPUs (AMD EPYC).", "rev-vdW-DF2 force constants of an adsorbate by finite differences in our DFT code, 5 runs (204 atoms): 2,154 to 3,113 s each on 16 vCPUs (AMD EPYC, Intel Xeon)."]}